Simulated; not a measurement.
{"material": "amorphous Si₅₃La₃₀Hf₁₇ oxide", "family": "optical oxide films and glasses", "design": {"base": "Si", "second": "La", "second_percent": 30, "third": "Hf", "third_percent": 17, "fourth": null, "fourth_percent": 0}, "nominal_atomic_percent": {"Hf": 5.96, "La": 10.53, "O": 64.91, "Si": 18.6}, "method": "One cell of this glass, which learned potentials quenched from the melt and DFT then relaxed. One cell's values scatter about the glass's. Springs kept the hot anions from pairing. So fast a quench leaves more disorder than a real glass has, and the composition may really crystallise or unmix. VASP then calculated the cells in r²SCAN+rVV10 at one k-point, without spin. A cell counts as relaxed if no force is over 0.15 eV/Å. A learned potential proposes how the ions follow a strain or a field, and directions in which it slides are pinned. That can leave one cell's modulus a fifth too high. The moduli are Voigt's averages, an upper bound. Neighbours are counted within 1.32 times the cation's usual distance to its three nearest anions, and their means are over the cations. The mean bond length averages each kind of bond's median. The formation energy is from the elements' crystals and molecules, whose runs had their own cutoff and k-meshes, with no correction. The electrons' responses are plain r²SCAN's. The spectrum is of independent electrons on a finer mesh, with the empty bands raised by HSE06's shift. Tauc's line is fitted where α is 30,000 to 200,000 per cm, and no gap is given where it ends well below the cells' lowest transitions. The index is at 633 nm, from ε∞ in a finite field, with that spectrum's dispersion.", "check_against_measurements": {"summary": "Against measurements on dense films and bulk glasses of oxides and oxynitrides, this method's mean error, and its root-mean-square error in a change, were: density 1% low and 5% (45 cases); Young's modulus 18% low and 21% (29 cases); index 1% high and 3% (34 cases); dielectric constant κ 3% low and 37% (76 cases); Tauc gap 13% low and 23% (31 cases, and 1 with no value). Over amorphous materials of all sorts, they were 1% high and 2% for 50 bond lengths, and 1% high and 13% for 53 coordination numbers. No formation energy or thermal conductivity was compared.", "properties": {"density": {"bar": "met", "least_change_taken_as_resolved": "12%"}, "Young's modulus": {"bar": "missed, with an error in a change of 21% (23% among films), against a bar of 11% and 64% for predicting no change", "least_change_taken_as_resolved": "26%"}, "refractive index": {"bar": "missed, with an error in a change of 4.1% among films, against a bar of 3.5% and 19% for predicting no change", "least_change_taken_as_resolved": "7%"}, "dielectric constant κ": {"bar": "missed, with an error in a change of 37% (45% among films), against a bar of 15% and 90% for predicting no change", "least_change_taken_as_resolved": "57%"}, "Tauc gap": {"bar": "missed, with an error in a change of 23%, against a bar of 9% and 39% for predicting no change", "least_change_taken_as_resolved": "26%"}, "mean bond length": {"bar": "missed, with an error in a change of 2.7% among films, against a bar of 2% and 22% for predicting no change", "least_change_taken_as_resolved": "4%"}, "mean coordination number": {"bar": "missed, with an error in a change of 13% (15% among films), against a bar of 10% and 69% for predicting no change", "least_change_taken_as_resolved": "17%"}}}, "known_limit": "In the comparison with measurements, five of nine films with much La or Zr had a calculated κ of 1.6 to 1.8 times the measured one, though two of LaLuO₃ had a third too little. So a rise in κ that comes from adding either may not be real.", "atoms_in_the_cell": {"Hf": 6, "La": 10, "O": 63, "Si": 18}, "density_g_per_cm3": 4.817, "youngs_modulus_gpa": 81.664, "mean_coordination": 5.412, "mean_bond_length_angstrom": 2.092, "formation_energy_ev_per_atom": -3.358, "static_dielectric_constant": 12.147, "refractive_index": 1.766, "tauc_gap_ev": 6.428, "bulk_modulus_gpa": 66.071, "shear_modulus_gpa": 31.555, "electronic_dielectric_constant": 3.065, "hse06_gap_between_levels_at_gamma_ev": 5.902, "failures": [], "structure_from_the_learned_potential": {"cubic_cell_side_angstrom": 11.137, "positions_angstrom": {"Hf": [[3.793, 4.453, 2.432], [8.972, 7.959, 2.72], [0.445, 8.639, 0.609], [0.823, 3.052, 8.667], [9.721, 7.226, 6.414], [6.653, 7.6, 7.203]], "La": [[3.029, 7.593, 3.992], [2.464, 7.436, 8.581], [6.6, 2.8, 0.59], [3.98, 2.258, 6.375], [8.256, 1.283, 3.94], [9.591, 0.828, 10.673], [7.341, 4.007, 7.675], [2.534, 0.187, 9.439], [0.128, 3.903, 1.43], [8.24, 7.308, 10.583]], "O": [[1.917, 5.082, 5.608], [1.668, 5.083, 3.028], [1.716, 7.114, 11.047], [0.892, 11.135, 3.333], [6.272, 6.365, 11.0], [8.076, 6.141, 2.333], [6.112, 1.924, 7.448], [4.362, 2.632, 1.655], [5.63, 10.068, 2.426], [8.559, 5.16, 9.519], [5.54, 6.995, 5.679], [0.552, 1.452, 9.814], [7.439, 1.699, 9.766], [5.417, 9.435, 7.127], [9.86, 9.495, 10.453], [1.816, 1.861, 1.684], [9.718, 2.998, 8.676], [3.824, 6.008, 10.124], [6.884, 5.085, 4.445], [5.769, 4.04, 9.8], [8.91, 2.991, 5.676], [5.773, 6.208, 8.371], [10.502, 5.018, 6.371], [4.244, 5.5, 4.141], [7.6, 0.472, 1.468], [3.158, 8.351, 6.489], [3.628, 0.454, 2.922], [5.286, 4.304, 6.307], [9.601, 7.358, 4.493], [5.868, 0.862, 4.361], [1.147, 8.768, 4.65], [3.649, 6.457, 1.723], [10.159, 7.285, 1.029], [1.813, 8.781, 2.191], [0.653, 7.098, 6.812], [7.85, 11.08, 7.94], [3.638, 0.587, 0.202], [0.697, 10.766, 0.672], [6.669, 8.642, 9.076], [2.67, 2.306, 8.306], [7.948, 3.414, 2.655], [8.055, 9.779, 3.383], [7.675, 8.84, 1.147], [4.307, 9.796, 4.679], [2.472, 4.521, 0.684], [8.365, 8.85, 6.624], [3.418, 11.092, 6.901], [5.808, 4.653, 2.084], [10.437, 1.576, 1.808], [5.532, 0.004, 9.181], [1.504, 5.042, 8.167], [10.555, 9.249, 2.472], [0.972, 9.113, 9.453], [10.262, 10.24, 7.855], [9.109, 3.245, 0.168], [3.929, 9.135, 9.315], [2.925, 3.153, 4.135], [0.396, 2.701, 6.727], [9.908, 7.722, 8.549], [9.19, 0.095, 5.612], [0.119, 3.492, 4.336], [0.012, 4.342, 10.278], [8.07, 6.239, 6.885]], "Si": [[0.652, 0.7, 1.891], [7.215, 10.116, 2.02], [8.905, 10.404, 6.906], [0.796, 9.506, 3.31], [3.404, 1.333, 1.575], [5.484, 5.441, 5.18], [2.876, 6.071, 0.356], [10.424, 3.406, 5.795], [7.242, 4.865, 2.871], [3.971, 9.718, 6.301], [4.934, 10.931, 3.617], [1.654, 4.118, 4.318], [5.445, 5.622, 9.884], [9.568, 4.005, 9.941], [0.894, 5.518, 6.775], [6.727, 0.936, 8.551], [5.384, 9.573, 8.828], [10.529, 9.127, 9.007]]}}, "structure_relaxed_by_dft": {"cubic_cell_side_angstrom": 11.105, "positions_angstrom": {"Hf": [[3.781, 4.437, 2.416], [8.946, 7.932, 2.725], [0.442, 8.609, 0.63], [0.831, 3.051, 8.66], [9.706, 7.183, 6.396], [6.65, 7.592, 7.176]], "La": [[3.022, 7.569, 3.994], [2.471, 7.412, 8.555], [6.582, 2.815, 0.554], [3.913, 2.289, 6.384], [8.292, 1.267, 3.897], [9.558, 0.8, 10.656], [7.333, 3.988, 7.612], [2.53, 0.182, 9.443], [0.057, 3.931, 1.445], [8.207, 7.264, 10.561]], "O": [[1.913, 5.061, 5.595], [1.639, 5.102, 3.019], [1.698, 7.1, 11.021], [0.875, 0.02, 3.352], [6.253, 6.296, 10.967], [8.044, 6.129, 2.329], [6.068, 1.919, 7.394], [4.35, 2.627, 1.627], [5.594, 10.032, 2.385], [8.494, 5.131, 9.484], [5.546, 7.011, 5.629], [0.531, 1.464, 9.82], [7.444, 1.727, 9.685], [5.418, 9.422, 7.121], [9.834, 9.44, 10.451], [1.806, 1.866, 1.683], [9.713, 3.022, 8.592], [3.796, 5.978, 10.086], [6.862, 5.045, 4.447], [5.711, 4.002, 9.736], [8.883, 2.968, 5.676], [5.734, 6.218, 8.333], [10.475, 4.992, 6.374], [4.228, 5.484, 4.119], [7.582, 0.46, 1.421], [3.166, 8.323, 6.475], [3.611, 0.47, 2.945], [5.232, 4.326, 6.305], [9.601, 7.302, 4.473], [5.912, 0.859, 4.292], [1.137, 8.75, 4.675], [3.639, 6.431, 1.71], [10.138, 7.236, 1.058], [1.809, 8.773, 2.211], [0.662, 7.077, 6.807], [7.804, 11.045, 7.864], [3.632, 0.544, 0.229], [0.669, 10.742, 0.691], [6.682, 8.622, 9.064], [2.67, 2.298, 8.335], [7.971, 3.415, 2.634], [8.011, 9.75, 3.374], [7.651, 8.798, 1.134], [4.327, 9.778, 4.676], [2.434, 4.499, 0.678], [8.368, 8.819, 6.59], [3.404, 11.07, 6.892], [5.796, 4.621, 2.087], [10.382, 1.591, 1.838], [5.53, 0.013, 9.177], [1.534, 5.019, 8.155], [10.519, 9.225, 2.491], [0.977, 9.092, 9.428], [10.224, 10.23, 7.869], [9.089, 3.215, 0.136], [3.924, 9.104, 9.299], [2.908, 3.152, 4.098], [0.447, 2.688, 6.702], [9.872, 7.686, 8.53], [9.235, 0.087, 5.578], [0.098, 3.49, 4.32], [11.104, 4.362, 10.242], [8.041, 6.207, 6.844]], "Si": [[0.636, 0.719, 1.905], [7.181, 10.078, 1.995], [8.897, 10.376, 6.871], [0.789, 9.495, 3.335], [3.389, 1.329, 1.582], [5.46, 5.446, 5.166], [2.85, 6.048, 0.35], [10.403, 3.381, 5.799], [7.229, 4.844, 2.871], [3.973, 9.698, 6.293], [4.934, 10.901, 3.596], [1.634, 4.118, 4.293], [5.411, 5.591, 9.829], [9.536, 3.995, 9.882], [0.901, 5.496, 6.772], [6.703, 0.939, 8.496], [5.385, 9.547, 8.828], [10.498, 9.091, 8.995]]}}, "run_times": ["melt and quench on the learned potential PET-MAD-S 1.6 (with VASP's single points, to correct its pressure), 6 runs (97 to 102 atoms): 6,367 to 8,955 s each on 4 vCPUs (AMD EPYC, Intel Xeon).", "r²SCAN+rVV10 relaxation in VASP, 6 runs (97 to 102 atoms): 442 to 1,055 s each on 16 vCPUs (AMD EPYC, Intel Xeon).", "r²SCAN response to a field in VASP, 4 runs (97 atoms): 1,125 to 2,959 s each on 16 vCPUs (AMD EPYC, Intel Xeon).", "r²SCAN response to a field in VASP (again, by damped steps, as the Born charges had missed their sum rule) (97 atoms): 1,361 s on 16 vCPUs (Intel Xeon).", "r²SCAN+rVV10 force constants in VASP, 4 runs (97 atoms): 776 to 2,287 s each on 16 vCPUs (AMD EPYC, Intel Xeon).", "r²SCAN+rVV10 elastic constants in VASP, 6 runs (97 to 102 atoms): 1,047 to 1,585 s each on 16 vCPUs (AMD EPYC, Intel Xeon).", "HSE06 levels in VASP, 4 runs (97 atoms): 231 to 319 s each on 16 vCPUs (AMD EPYC, Intel Xeon).", "r²SCAN optical spectrum in VASP, 4 runs (97 atoms): 721 to 1,310 s each on 16 vCPUs (AMD EPYC, Intel Xeon)."]}